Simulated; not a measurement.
{"formula": "Ca2InGa", "space_group": "P4/mmm", "property": "orbital make-up of the electronic states", "method": {"name": "r²SCAN, with Löwdin's projections of the states", "program": "our DFT code", "known_error": "In our tests on 61 crystals, our DFT code and VASP agreed within 0.05 eV on a centre and 1 point on a share nine times in ten, but another choice of orbitals often changes a share by 10 to 60% of itself, and typically moves a centre by 0.1 eV, or by 0.3 for an early metal's d and 0.7 for a metal's p."}, "notes": ["Our DFT code projects the states on free atoms' orbitals, made orthogonal by Löwdin's method, and our own script averages over energy, so counts and shares are approximate.", "A shell's centre is the mean energy of the middle 80% of its filled states, over all its element's atoms, and its marks are the means around their 10% and 90% points. Its count includes its share of the bonds, so a formally empty shell has one too.", "Energies are from the Fermi level, and states are counted down to −17 eV. A shell may have gaps between its marks, so its centre is a mean and needn't be a level. Weight in a distant band can pull a mark far out, and the centre too.", "Densities of states are of both spins, and are converged to about 5%, except beside narrow peaks and in dips. Those at the Fermi level are averaged over about 0.1 eV, so beside a steep edge they take in its tail.", "The rest of the states lies in shells that aren't named, such as most elements' outer s, or in no orbital, as between the atoms. Most metals' empty p shells aren't projected on, so their neighbours' counts and shares take in part of that weight.", "The empty d shell of Ca is projected on for the shares, and not for the counts.", "The d shell of Ca is wide enough to take in part of the neighbours' states, so its weight at the Fermi level can be too high.", "These states are calculated without spin–orbit coupling, which would split In 5p."], "structure": {"cell": {"a": 3.715, "c": 7.606}, "sites": [["Ca", "2g", 0, 0, 0.2664], ["In", "1c", 0.5, 0.5, 0], ["Ga", "1d", 0.5, 0.5, 0.5]], "relaxed_in": "r²SCAN", "starting_structure": "a calculated one from the Alexandria database"}, "values": {"filled_shells": {"In 5s": {"electrons_per_atom": 1.5, "centre_eV": -5.3, "lower_mark_eV": -6.7, "upper_mark_eV": -2.5}, "In 5p": {"electrons_per_atom": 2.7, "centre_eV": -1.62, "lower_mark_eV": -4.6, "upper_mark_eV": -0.4}, "Ga 4s": {"electrons_per_atom": 1.6, "centre_eV": -5.9, "lower_mark_eV": -7.1, "upper_mark_eV": -3.1}, "Ga 4p": {"electrons_per_atom": 2.7, "centre_eV": -1.5, "lower_mark_eV": -3.9, "upper_mark_eV": -0.4}}, "states_at_the_fermi_level_per_eV_per_atom": 0.41, "mean_states_per_eV_per_atom_in_ranges_from_the_fermi_level": {"−1.5 to 0 eV": 0.58, "−0.3 to 0 eV": 0.39, "0 to 0.3 eV": 0.43, "0 to 1.5 eV": 0.46}, "shares_at_the_fermi_level_percent": {"Ca 3d": 36, "Ga 4p": 30, "In 5p": 26, "In 5s": 3, "Ga 4s": 2, "the rest": 4}, "states_at_the_fermi_level_per_eV_per_atom_of_its_element": {"Ca 3d": 0.29, "In 5s": 0.049, "In 5p": 0.42, "Ga 4s": 0.038, "Ga 4p": 0.49}}, "ground_state": {"method": "r²SCAN", "program": "our DFT code", "energy_above_hull_meV_per_atom": 32, "magnetic_order": "none"}, "notes_on_the_results": {"notes": ["Within 1.5 eV of the Fermi level the density of states, per eV and atom and averaged over about 0.1 eV, is highest (1.00) at the lower end of that range. Within 1.5 eV of the Fermi level it is lowest (0.37) at −0.10 eV."]}, "run_times": {"this_property": ["Our DFT code, r²SCAN single point with density of states, 2 runs (4 atoms, 500 k-points, 2,916-point k-mesh for the density of states): 21 to 23 s each on 4 vCPUs (AMD EPYC).", "Of these, the runs added for the analysis of the shells (methods run: r²SCAN) used 92 vCPU-seconds.", "Of these, the runs added for the analysis of the Fermi level (methods run: r²SCAN) used 84 vCPU-seconds.", "A calculation may also rest on runs that weren't added for it."]}}